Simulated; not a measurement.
{"formula": "ScMgFe4", "space_group": "F-43m", "property": "magnetocrystalline anisotropy and orbital moments", "method": {"name": "r²SCAN with spin–orbit coupling, by second variation with a local stand-in for r²SCAN's exchange–correlation kernel in the spins' response", "program": "dft", "known_error": "We haven't tested its orbital moments against measurements."}, "notes": ["Orbital moments are means over a site's atoms, within atomic spheres, in second variation, and positive where parallel to the atom's spin.", "The finest k-mesh has 432 points, with 60 empty bands and a smearing of 0.1 eV.", "The remaining notes are on the crystal's structure and ground state.", "r²SCAN puts the magnetic metals Cr, Fe and Co too low in energy beside many of their compounds, so one that has been made can seem unstable, most of all where that element is among its competing phases.", "r²SCAN can give a metal moments that are too large, or that the real one lacks, and can choose the wrong order."], "values": {"anisotropy_constant_MJ_per_m3": null, "spin_magnetisation_T": 1.18, "orbital_moments_μB": {"spins along a": {"Sc": -0.003, "Fe": 0.039}}}, "structure": {"cell": {"a": 7.06}, "sites": [["Sc", "4a", 0, 0, 0], ["Mg", "4c", 0.25, 0.25, 0.25], ["Fe", "16e", 0.6261, 0.6261, 0.6261]], "relaxed_in": "r²SCAN", "starting_structure": "a calculated one, made by putting other elements into a structure from the Materials Project or the Crystallography Open Database and relaxing it with the learned potential PET-OMat"}, "ground_state": {"method": "r²SCAN", "program": "dft", "energy_above_hull_meV_per_atom": 75, "magnetic_order": "ferrimagnetic"}, "notes_on_the_results": {"notes": ["Spin–orbit coupling is added to the collinear state by second variation. In r²SCAN the spin moments within atomic spheres are Sc −0.56, Mg −0.18, Fe 2.64 μB.", "The crystal and its order are cubic, so to second order in the coupling no direction is favoured. The fourth-order constant that is left isn't calculated. In a metal it is usually some hundredths of a MJ/m³, but can be much more where an atom has a large orbital moment."]}, "run_times": {"this_property": ["r²SCAN single point with force-theorem magnetic anisotropy (6 atoms, 432 k-points, spin-polarised): 36 s on 4 vCPUs (AMD EPYC)."]}}